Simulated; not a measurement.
{"molecule": "V(O)H2", "what": "How dihydridooxovanadium ionises, takes up an electron and breaks into ions, in the gas", "formula": "H2OV", "about": "Each species is calculated as one molecule in vacuum, in its lowest form found. Molecules are chosen to fill series, and some have never been made.", "series": ["The ions of M(O)H2, in the gas", "The ions of V(O)X2, in the gas", "The ions of V(O)Hₙ, in the gas", "Ions by the loss of O from M(O)H2, in the gas", "Ions by the loss of O from V(O)X2, in the gas", "Ions by the loss of O from V(O)Hₙ, in the gas", "Ions by the loss of H from M(O)H2, in the gas", "Ions by the loss of X from V(O)X2, in the gas", "Ions by the loss of H from V(O)Hₙ, in the gas"], "method": {"program": "PySCF 2.15.1, with density fitting. Our own code converges most of its orbitals, by direct minimisation, moves the atoms, and does some of its sums in a faster order.", "structures": "Relaxed in ωB97X-D3(BJ) and def2-TZVP (def2-SVP on C and H past 12 atoms), with core potentials beyond Kr, and with diffuse s and p functions for an anion. Differences of its forces gave the harmonic vibrations. Hirshfeld's charges and spins rest on spherical, spin-restricted Hartree–Fock atoms in their ground configurations, with fractional fillings.", "search": "A neutral's shapes, conformers and spins were searched with the learned potential OrbMol-v2, and then with DFT. Each ion was relaxed in its likely spins, first in def2-SVP, from the neutral's structure, from forms that the potential proposed and, with up to 8 atoms, from stretched and bent ones. It's the lowest form that any start reached, even if its bonds changed. Other isomers weren't searched for, and may lie lower. For V(O)H2⁺, a low form with other bonds that the search had passed over was then tried in ωB97M-V. Whatever its spin, such a further form is given only if, with the shared terms, it's over 0.05 eV below the first in ωB97M-V, and below it in another functional too.", "energies": "Differences of single points on those structures, with all electrons and scalar relativity (X2C), in x2c-TZVPPall with diffuse s, p and d functions (on H, x2c-TZVPall with a diffuse s). Each electronic state is the lowest found in ωB97X-D3(BJ), and the other methods start from it. Open shells are unrestricted, and so is a singlet where that was found to lower it. The main method is ωB97M-V, whose VV10 term is added after convergence, and B2GP-PLYP is a double hybrid. Each species has the spin that is lowest in ωB97M-V, unless all three other functionals put another lower. PBE0, and r²SCAN more so, tend to spread a hole or an extra electron too widely, which makes such ions too stable. An anion counts only if it holds its electron, in ωB97M-V and at its own structure, since the energy of one that doesn't depends on the basis.", "CCSD(T)": "On BHandHLYP's determinant of the same state, in x2c-QZVPPall with diffuse s to f functions (on H, x2c-TZVPPall with diffuse s and p). The empty orbitals are cut to the natural ones with fillings over about 10⁻⁴, and MP2 adds the rest. The valence is correlated, with the outer core of groups 1 to 12 and the filled d shell of groups 13 and 14. It isn't extrapolated to a complete basis.", "shared_terms": "Every method's value includes the same spin–orbit shift, from two-component X2C with Boettger's screening, in a split-valence basis, with 30% exact and 70% non-collinear Slater exchange, whose spin part is scaled where a transition metal's spin would otherwise change. In tests that scaling itself lowered a state by up to 0.14 eV (2% of an ionisation energy), and which states had it isn't recorded. The shift can also miss much of a degenerate level's lowering, which matters most in small radicals of heavy metals. Adiabatic values and thresholds are for 0 K, with the same unscaled zero-point energies. Vertical ones have none. An affinity is positive where the anion lies below the neutral.", "neutrals_whose_search_was_refined_in_PBE0-D3(BJ)_in_dft": ["V(O)H2"]}, "checks_against_measurements": ["On 24 measured vertical ionisation energies of transition metals' compounds (d⁰ and d¹⁰ halides and oxides, metallocenes and two carbonyls), ωB97M-V is off by a mean of 0.22 eV (2.3%), which passes the limit of 5% that was set beforehand, as do its trends. It had no case like this one, so this counts as unchecked.", "On 23 measured adiabatic ionisation energies of transition metals' compounds (small oxides, carbonyls, Cp compounds and three monofluorides), ωB97M-V is off by a mean of 0.22 eV (2.9%), which passes the limit of 5% that was set beforehand, as do its trends. It had no case like this one, so this counts as unchecked.", "On 36 measured adiabatic electron affinities of transition metals' compounds (mostly oxides and carbonyls, with only two halides), ωB97M-V is off by a mean of 0.20 eV (9.8%), which passes the limit of 12% that was set beforehand, as do its trends. It had no case like this one, so this counts as unchecked.", "On 14 measured vertical detachment energies (two thirds of them of metal halides' closed-shell anions), ωB97M-V is off by a mean of 0.13 eV (2.7%), but that is too few to judge. It gave no value for 1 more. Its mean signed error is -2.0%, and its largest is 0.22 eV. Its differences between related molecules are 17% off, and 5 of the 5 that are clearly not zero have the right sign. The other methods' mean errors are PBE0-D3(BJ) 11.1% on 14, r²SCAN-D4 15.0% on 14, B2GP-PLYP-D3(BJ) 5.4% on 14, CCSD(T) 1.2% on 14.", "On 16 measured thresholds of dissociative ionisation (of halomethanes, three hydrides and three carbonyls), ωB97M-V is off by a mean of 0.25 eV (2.1%), which passes the limit of 3% that was set beforehand, as do its trends. It had no case like this one, so this counts as unchecked.", "Vertical affinities and the other thresholds have no check of their own."], "check_of_the_search": "120 of these molecules, of up to 25 atoms, were drawn at random and calculated again from other starts, with twice the search. Of 63 main-group ones, 59 kept their ionisation energies and adiabatic affinity within 0.05 eV (about 0.5% of an ionisation energy), and in 1 a value changed by over 0.2 eV or only one search found the ion. Of 57 with a transition metal, 54 kept their ionisation energies and adiabatic affinity within 0.05 eV (about 0.5% of an ionisation energy), and in none a value changed by over 0.2 eV or only one search found the ion.", "check_in_a_second_code": "Psi4 1.11 repeated ωB97M-V's single points for 56 small molecules drawn at random, from its own first guess and with no search for the electronic state. Of 99 adiabatic ionisation energies and affinities, 88 agree within 0.02 eV (about 0.2% of an ionisation energy, or 1% of an affinity), and 9 differ by over 0.1 eV. In 8 of those Psi4's total energies are the higher, as they would be if it stopped in a higher state. The median difference is 0.3 meV. ", "doubts": ["Some of these results are doubtful; see the notes after them."], "ionisation": {"vertical_ionisation_energy": {"eV": {"ωB97M-V": 9.52, "PBE0-D3(BJ)": 9.54, "r²SCAN-D4": 9.33, "B2GP-PLYP-D3(BJ)": 8.97, "CCSD(T)": 9.12}, "agreement": "They agree on its sign, and span 0.57 eV (6% of ωB97M-V's).", "of_which_eV": {"spin–orbit": 0.0}}, "adiabatic_ionisation_energy": {"the_ion_is": "rearranged", "eV": {"ωB97M-V": 7.34, "PBE0-D3(BJ)": 7.34, "r²SCAN-D4": 7.68, "B2GP-PLYP-D3(BJ)": 7.35, "CCSD(T)": 7.45}, "agreement": "They agree on its sign, and span 0.34 eV (5% of ωB97M-V's).", "of_which_eV": {"zero-point": 0.05, "spin–orbit": 0.0}}, "the_ion's_relaxation_from_the_neutral's_structure_in_ωB97M-V_eV": -2.23, "the_orbital_that_is_emptied_in_ωB97M-V": {"percent_on": {"V 3d": 88, "V 4s": 6}, "rms_radius_Å": 1.0, "without_that_electron_it_is_a": "singlet"}, "notes": ["V(O)H2⁺ has 1 new H–H contact at a bonding distance (0.77 Å).", "A spectrum is unlikely to show the adiabatic value, since that form is so unlike the neutral, and a barrier may lie between them."]}, "attachment": {"vertical_electron_affinity": {"eV": {"ωB97M-V": 1.17, "PBE0-D3(BJ)": 1.16, "r²SCAN-D4": 1.06, "B2GP-PLYP-D3(BJ)": 0.8, "CCSD(T)": 1.0}, "agreement": "They agree on its sign, and span 0.37 eV (32% of ωB97M-V's).", "of_which_eV": {"spin–orbit": 0.0}}, "adiabatic_electron_affinity": {"eV": {"ωB97M-V": 2.05, "PBE0-D3(BJ)": 2.0, "r²SCAN-D4": 1.8, "B2GP-PLYP-D3(BJ)": 1.73, "CCSD(T)": 1.88}, "agreement": "They agree on its sign, and span 0.32 eV (16% of ωB97M-V's).", "of_which_eV": {"zero-point": 0.07, "spin–orbit": 0.0}}, "anion's_vertical_detachment_energy": {"eV": {"ωB97M-V": 2.31, "PBE0-D3(BJ)": 2.26, "r²SCAN-D4": 2.07, "B2GP-PLYP-D3(BJ)": 1.97, "CCSD(T)": 2.1}, "agreement": "They agree on its sign, and span 0.34 eV (15% of ωB97M-V's).", "of_which_eV": {"spin–orbit": 0.0}}, "the_ion's_relaxation_from_the_neutral's_structure_in_ωB97M-V_eV": -0.81, "the_extra_electron's_orbital_in_the_relaxed_anion_in_ωB97M-V": {"percent_on": {"V 3d": 80, "V 4s": 15}, "rms_radius_Å": 1.2, "without_that_electron_it_is_a": "doublet"}}, "breaking": {"a_threshold_is": "The least energy that an electron has to bring, for two parts at rest in their lowest forms. An ion can appear later than that, since no barrier or rate of breaking is calculated, and attachment happens only at the molecule's resonances, which aren't calculated either. A negative threshold means that the step gives out energy. To break a bond into neutrals or an ion pair, an electron usually has to excite the molecule first, which can take several eV more than the energy given. Only the breaks that are listed were calculated, and another, such as one within a ligand or the loss of H2 or HX, may need less.", "breaks": [{"parts": [{"species": "VH2", "name": "vanadium dihydride", "spins": {"VH2": "quartet", "VH2⁺": "quintet", "VH2⁻": "quintet"}, "in_ωB97M-V_eV": {"adiabatic ionisation energy, to VH2⁺ (rearranged)": 6.82, "adiabatic electron affinity": 0.7}, "notes": ["VH2⁺ has 1 new H–H contact at a bonding distance (0.77 Å).", "In the search's def2-SVP, the lowest form with the neutral's bonds is a triplet 1.5 eV higher, which may not be a minimum."]}, {"species": "O", "name": "oxygen atom", "spins": {"O": "triplet", "O⁺": "quartet", "O⁻": "doublet"}, "in_ωB97M-V_eV": {"adiabatic ionisation energy": 13.79, "adiabatic electron affinity": 1.47}}], "thresholds": [{"bond dissociation energy at 0 K": "V(O)H2 → VH2 + O", "eV": {"ωB97M-V": 5.98, "PBE0-D3(BJ)": 6.02, "r²SCAN-D4": 6.64, "B2GP-PLYP-D3(BJ)": 6.62, "CCSD(T)": 6.67}, "agreement": "They agree on its sign, and span 0.69 eV (12% of ωB97M-V's).", "of_which_eV": {"zero-point": -0.16, "spin–orbit": 0.0}}, {"dissociative ionisation": "e⁻ + V(O)H2 → VH2⁺ (rearranged) + O + 2 e⁻", "eV": {"ωB97M-V": 12.8, "PBE0-D3(BJ)": 12.77, "r²SCAN-D4": 13.58, "B2GP-PLYP-D3(BJ)": 13.25, "CCSD(T)": 13.54}, "agreement": "They agree on its sign, and span 0.81 eV (6% of ωB97M-V's).", "of_which_eV": {"zero-point": -0.01, "spin–orbit": 0.0}, "dissociation_energy_of_V(O)H2⁺_into_these_in_ωB97M-V_eV": 5.45}, {"dissociative ionisation": "e⁻ + V(O)H2 → VH2 + O⁺ + 2 e⁻", "eV": {"ωB97M-V": 19.77, "PBE0-D3(BJ)": 19.85, "r²SCAN-D4": 20.32, "B2GP-PLYP-D3(BJ)": 20.27, "CCSD(T)": 20.17}, "agreement": "They agree on its sign, and span 0.55 eV (3% of ωB97M-V's).", "of_which_eV": {"zero-point": -0.16, "spin–orbit": 0.0}, "dissociation_energy_of_V(O)H2⁺_into_these_in_ωB97M-V_eV": 12.42}, {"dissociative attachment": "e⁻ + V(O)H2 → VH2⁻ + O", "eV": {"ωB97M-V": 5.28, "PBE0-D3(BJ)": 5.24, "r²SCAN-D4": 5.88, "B2GP-PLYP-D3(BJ)": 5.96, "CCSD(T)": 5.96}, "agreement": "They agree on its sign, and span 0.72 eV (14% of ωB97M-V's).", "of_which_eV": {"zero-point": -0.21, "spin–orbit": -0.01}, "dissociation_energy_of_V(O)H2⁻_into_these_in_ωB97M-V_eV": 7.33}, {"dissociative attachment": "e⁻ + V(O)H2 → VH2 + O⁻", "eV": {"ωB97M-V": 4.51, "PBE0-D3(BJ)": 4.65, "r²SCAN-D4": 5.15, "B2GP-PLYP-D3(BJ)": 5.25, "CCSD(T)": 5.27}, "agreement": "They agree on its sign, and span 0.76 eV (17% of ωB97M-V's).", "of_which_eV": {"zero-point": -0.16, "spin–orbit": 0.0}, "dissociation_energy_of_V(O)H2⁻_into_these_in_ωB97M-V_eV": 6.56}, {"ion pair": "e⁻ + V(O)H2 → VH2⁺ (rearranged) + O⁻ + e⁻", "eV": {"ωB97M-V": 11.33, "PBE0-D3(BJ)": 11.41, "r²SCAN-D4": 12.09, "B2GP-PLYP-D3(BJ)": 11.87, "CCSD(T)": 12.15}, "agreement": "They agree on its sign, and span 0.82 eV (7% of ωB97M-V's).", "of_which_eV": {"zero-point": -0.01, "spin–orbit": 0.0}}]}, {"parts": [{"species": "V(O)H", "name": "hydridooxovanadium", "spins": {"V(O)H": "triplet", "V(O)H⁺": "doublet", "V(O)H⁻": "quartet"}, "in_ωB97M-V_eV": {"adiabatic ionisation energy": 8.24, "adiabatic electron affinity": 1.21}}, {"species": "H", "name": "hydrogen atom", "spins": {"H": "doublet", "H⁺": "singlet", "H⁻": "singlet"}, "in_ωB97M-V_eV": {"adiabatic ionisation energy": 13.45, "adiabatic electron affinity": 0.76}}], "thresholds": [{"bond dissociation energy at 0 K": "V(O)H2 → V(O)H + H", "eV": {"ωB97M-V": 2.36, "PBE0-D3(BJ)": 2.28, "r²SCAN-D4": 2.58, "B2GP-PLYP-D3(BJ)": 2.51, "CCSD(T)": 2.56}, "agreement": "They agree on its sign, and span 0.30 eV (13% of ωB97M-V's).", "of_which_eV": {"zero-point": -0.21, "spin–orbit": 0.0}}, {"dissociative ionisation": "e⁻ + V(O)H2 → V(O)H⁺ + H + 2 e⁻", "eV": {"ωB97M-V": 10.6, "PBE0-D3(BJ)": 10.54, "r²SCAN-D4": 10.67, "B2GP-PLYP-D3(BJ)": 10.42, "CCSD(T)": 10.58}, "agreement": "They agree on its sign, and span 0.25 eV (2% of ωB97M-V's).", "of_which_eV": {"zero-point": -0.16, "spin–orbit": 0.0}, "dissociation_energy_of_V(O)H2⁺_into_these_in_ωB97M-V_eV": 3.26}, {"dissociative ionisation": "e⁻ + V(O)H2 → V(O)H + H⁺ + 2 e⁻", "eV": {"ωB97M-V": 15.81, "PBE0-D3(BJ)": 15.92, "r²SCAN-D4": 16.19, "B2GP-PLYP-D3(BJ)": 16.08, "CCSD(T)": 16.16}, "agreement": "They agree on its sign, and span 0.38 eV (2% of ωB97M-V's).", "of_which_eV": {"zero-point": -0.21, "spin–orbit": 0.0}, "dissociation_energy_of_V(O)H2⁺_into_these_in_ωB97M-V_eV": 8.47}, {"dissociative attachment": "e⁻ + V(O)H2 → V(O)H⁻ + H", "eV": {"ωB97M-V": 1.15, "PBE0-D3(BJ)": 0.97, "r²SCAN-D4": 1.23, "B2GP-PLYP-D3(BJ)": 1.35, "CCSD(T)": 1.32}, "agreement": "They agree on its sign, and span 0.38 eV (33% of ωB97M-V's).", "of_which_eV": {"zero-point": -0.23, "spin–orbit": 0.0}, "dissociation_energy_of_V(O)H2⁻_into_these_in_ωB97M-V_eV": 3.21}, {"dissociative attachment": "e⁻ + V(O)H2 → V(O)H + H⁻", "eV": {"ωB97M-V": 1.6, "PBE0-D3(BJ)": 1.7, "r²SCAN-D4": 1.9, "B2GP-PLYP-D3(BJ)": 2.0, "CCSD(T)": 1.84}, "agreement": "They agree on its sign, and span 0.40 eV (25% of ωB97M-V's).", "of_which_eV": {"zero-point": -0.21, "spin–orbit": 0.0}, "dissociation_energy_of_V(O)H2⁻_into_these_in_ωB97M-V_eV": 3.65}, {"ion pair": "e⁻ + V(O)H2 → V(O)H⁺ + H⁻ + e⁻", "eV": {"ωB97M-V": 9.84, "PBE0-D3(BJ)": 9.96, "r²SCAN-D4": 9.99, "B2GP-PLYP-D3(BJ)": 9.91, "CCSD(T)": 9.86}, "agreement": "They agree on its sign, and span 0.15 eV (2% of ωB97M-V's).", "of_which_eV": {"zero-point": -0.16, "spin–orbit": 0.0}}]}], "notes": ["In ωB97M-V the lowest dissociative ionisation here is e⁻ + V(O)H2 → V(O)H⁺ + H + 2 e⁻, at 10.60 eV. It's the lowest in the other methods too.", "In ωB97M-V the lowest dissociative attachment here is e⁻ + V(O)H2 → V(O)H⁻ + H, at 1.15 eV. It's the lowest in the other methods too."]}, "structures": [{"species": "V(O)H2", "spin": "doublet", "⟨S²⟩_in_ωB97M-V": 0.76, "in_ωB97X-D3(BJ)": {"parts": [{"part": "V", "count": 1, "Hirshfeld_charge_e": 0.57, "Hirshfeld_spin": 1.09}, {"part": "O", "count": 1, "distances_Å": {"V–O": 1.545}, "Hirshfeld_charge_e": -0.3, "Hirshfeld_spin": -0.08}, {"part": "H", "count": 2, "distances_Å": {"V–H": 1.649}, "Hirshfeld_charge_e": -0.13, "Hirshfeld_spin": -0.01}], "angles_degrees": {"H–V–H": [105], "H–V–O": [107]}, "zero_point_energy_eV": 0.4, "harmonic_wavenumbers_cm⁻¹": "495 519 625 1167 1793 1848", "atoms_Å": "V 0.000 0.000 0.000; O -0.098 1.207 -0.960; H -0.855 0.385 1.356; H 1.568 -0.105 0.498"}}, {"species": "V(O)H2⁺", "spin": "triplet", "⟨S²⟩_in_ωB97M-V": 2.04, "spins_relaxed": ["singlet", "triplet"], "electronic_energies_of_other_low_spins_over_this_one_eV": {"singlet": {"ωB97M-V": 0.39, "PBE0-D3(BJ)": 0.33, "r²SCAN-D4": 0.16, "B2GP-PLYP-D3(BJ)": 0.24, "note": "This is a mixture of spins (⟨S²⟩ is 0.91 in ωB97M-V), so the pure singlet's gap may differ much. It's probably about twice as large."}}, "starts_relaxed": {"by the learned potential": 40, "by DFT": 15}, "in_ωB97X-D3(BJ)": {"parts": [{"part": "V", "count": 1, "Hirshfeld_charge_e": 1.0, "Hirshfeld_spin": 2.14}, {"part": "O", "count": 1, "distances_Å": {"V–O": 1.524}, "Hirshfeld_charge_e": -0.21, "Hirshfeld_spin": -0.19}, {"part": "H", "count": 2, "distances_Å": {"V–H": 2.104}, "Hirshfeld_charge_e": 0.11, "Hirshfeld_spin": 0.02}], "angles_degrees": {"H–V–H": [21], "H–V–O": [109]}, "zero_point_energy_eV": 0.448, "harmonic_wavenumbers_cm⁻¹": "188 233 595 905 1192 4116", "atoms_Å": "V 0.000 0.000 0.000; O 0.872 0.923 -0.843; H 0.736 -0.029 1.971; H 1.106 -0.629 1.673"}}, {"species": "V(O)H2⁻", "spin": "triplet", "⟨S²⟩_in_ωB97M-V": 2.02, "spins_relaxed": ["singlet", "triplet"], "electronic_energies_of_other_low_spins_over_this_one_eV": {"singlet": {"ωB97M-V": 0.36, "PBE0-D3(BJ)": 0.33, "r²SCAN-D4": 0.19, "B2GP-PLYP-D3(BJ)": 0.34, "note": "This is a mixture of spins (⟨S²⟩ is 0.96 in ωB97M-V), so the pure singlet's gap may differ much. It's probably about twice as large."}}, "starts_relaxed": {"by the learned potential": 40, "by DFT": 16}, "in_ωB97X-D3(BJ)": {"parts": [{"part": "V", "count": 1, "Hirshfeld_charge_e": 0.02, "Hirshfeld_spin": 2.08}, {"part": "O", "count": 1, "distances_Å": {"V–O": 1.607}, "Hirshfeld_charge_e": -0.5, "Hirshfeld_spin": -0.09}, {"part": "H", "count": 2, "distances_Å": {"V–H": 1.788}, "Hirshfeld_charge_e": -0.26, "Hirshfeld_spin": 0.0}], "angles_degrees": {"H–V–H": [122], "H–V–O": [119]}, "zero_point_energy_eV": 0.33, "harmonic_wavenumbers_cm⁻¹": "408 447 593 1027 1412 1442", "atoms_Å": "V 0.000 0.000 0.000; O -0.294 0.857 -1.327; H -1.283 -0.153 1.236; H 1.600 -0.772 0.194"}}], "notes_on_the_results": {"doubts": ["ωB97M-V is 0.83 eV from CCSD(T) for e⁻ + V(O)H2 → VH2⁺ (rearranged) + O⁻ + e⁻ (and over 0.35 eV for the vertical ionisation energy and 5 more thresholds), so the main value is unsure.", "CCSD(T) is unsure, since its triples move it by 1.35 eV for e⁻ + V(O)H2 → VH2⁺ (rearranged) + O + 2 e⁻ (and over 0.6 eV for 5 more thresholds).", "In B2GP-PLYP-D3(BJ), VH2⁺ slid away from the electronic state that it started in."]}, "run_times": ["ωB97X-D3(BJ) relaxations of a neutral species, with its vibrations, and its single points in four functionals and with spin–orbit coupling, and its ions at that structure, its Hartree–Fock orbitals and its dipole in small fields, in PySCF, 5 runs (1 to 4 atoms): 6 to 203 s each on 4 vCPUs (AMD EPYC).", "CCSD(T) in a quadruple-zeta basis, in PySCF, 3 runs (4 atoms): 58 to 175 s each on 8 vCPUs (AMD EPYC, Intel Xeon).", "search over the ions' shapes, conformers and spins, with the learned potential OrbMol-v2, 3 runs (3 to 4 atoms): 18 to 43 s each on 4 vCPUs (AMD EPYC).", "ωB97X-D3(BJ) relaxations of a cation, with its vibrations, and its single points in four functionals and with spin–orbit coupling, in PySCF, 6 runs (1 to 4 atoms): 4 to 251 s each on 4 vCPUs (AMD EPYC).", "ωB97X-D3(BJ) relaxations of an anion, with its vibrations, and its single points in four functionals and with spin–orbit coupling, in PySCF, 5 runs (1 to 4 atoms): 4 to 354 s each on 4 vCPUs (AMD EPYC).", "search over shapes, conformers and spins, with the learned potential OrbMol-v2, 2 runs (3 atoms): 10 to 12 s each on 4 vCPUs (AMD EPYC).", "CCSD(T) in a quadruple-zeta basis, in PySCF, 12 runs (1 to 3 atoms): 4 to 197 s each on 4 vCPUs (AMD EPYC)."]}